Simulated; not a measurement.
{"formula": "NbI5", "space_group": "P-1", "property": "an insulator's quasiparticle gap, as photoemission measures it", "method": {"name": "G₀W₀, starting from the crystal as relaxed in r²SCAN+rVV10", "program": "dft", "settings": {"start": "r²SCAN"}, "as_run": ["G₀W₀ from r²SCAN, by the DFT code, on the structure that r²SCAN+rVV10 relaxed in the DFT code, with the screening's full dependence on frequency and without spin–orbit coupling or phonons."], "by_quantity": ["band gap, least direct gap: G₀W₀ from r²SCAN"], "in_general": "One step of many-body perturbation theory corrects a starting functional's band edges for screened exchange and correlation. Excitons, phonons and spin–orbit coupling, which usually lower absorption edges, are left out. Started from r²SCAN it averaged 0.1 eV above 24 simple solids' measured gaps, and started from HSE06 0.3, scattering by 0.2. From r²SCAN, shallow filled d levels left gaps too narrow, by 1.4 eV in CuCl and 0.5 in ZnO, probably partly because our basis is incomplete. The DFT code calculates the quasiparticle levels. Our own scripts extrapolate them in plane waves and k-points, interpolate the corrections onto the crystal's denser bands, and for heavy atoms may estimate spin–orbit coupling from its effect in r²SCAN."}, "notes": ["G₀W₀ from r²SCAN, by the DFT code, on the structure that r²SCAN+rVV10 relaxed in the DFT code, with the screening's full dependence on frequency and without spin–orbit coupling or phonons."], "caution": "Some of these results are doubtful; see the notes after them.", "values": {"band_gap_by_G₀W₀_from_r²SCAN_in_eV": 1.53, "least_direct_gap_by_G₀W₀_from_r²SCAN_in_eV": 1.64, "excess_of_the_least_direct_gap_over_the_band_gap_by_G₀W₀_from_r²SCAN_in_eV": 0.11}, "structure": {"cell": {"a": 7.031, "b": 7.623, "c": 10.353, "alpha": 108.98, "beta": 90.95, "gamma": 116.28}, "sites": [["Nb", "2i", 0.1069, 0.2231, 0.2236], ["I", "2i", 0.0759, 0.8129, 0.558], ["I", "2i", 0.1272, 0.6113, 0.85], ["I", "2i", 0.2479, 0.1897, 0.9542], ["I", "2i", 0.3167, 0.0052, 0.2507], ["I", "2i", 0.4606, 0.592, 0.3369]], "relaxed_in": "r²SCAN+rVV10", "starting_structure": "a measured one from the Crystallography Open Database"}, "notes_on_the_results": {"notes": ["Band gap by G₀W₀: 1.53 eV, indirect, from Γ to a point near k = (0.33, 0.14, −0.34). The least direct gap is 1.64 eV, at Γ. Here k is in the reciprocal axes of the conventional cell.", "In r²SCAN without rVV10, G₀W₀'s two edge states lie 0.87 eV apart. With bare exact exchange in place of r²SCAN's exchange and correlation they would lie 7.7 eV apart, so screening takes back 6.1 eV. The quasiparticles' weights Z are 0.70 at the top and 0.68 at the bottom.", "Convergence: 12 k-points, with the screening and the empty bands cut off at 100 eV, give an unconverged 1.55 eV. Extrapolating the mesh, from 4 and 12 points, changes that by +0.02 eV. Extrapolating the basis, by runs with harder PAW files and cutoffs of up to 260 eV on a coarser mesh, and by a remainder that is fitted to higher cutoffs in small cells, changes it by −0.04 eV. An edge lies between the mesh's points, where the correction is interpolated. The numerical error is about ±0.06 eV, mostly from the basis.", "Spin–orbit coupling narrows r²SCAN's gap by 0.28 eV, and with its effect on each edge G₀W₀ would give about 1.25 eV."], "on_the_method": {"caveats": ["An edge lies between the mesh's points, where the correction is interpolated. The numerical error is about ±0.06 eV, mostly from the basis."], "uncertainty_of_the_calculation": {"band gap": "0.06 eV"}}}, "run_times": {"this_calculation": ["G₀W₀@r²SCAN quasiparticle energies with their ground state, 3 runs (12 atoms): from 22 s (2 k-points, 1,147 bands, 100 eV screening cutoff) to 36 s (2 k-points, 1,227 bands, 105 eV screening cutoff) on 4 vCPUs (AMD EPYC), summing to 89 s.", "G₀W₀@r²SCAN quasiparticle energies with their ground state, 2 runs (12 atoms): 32 s (2 k-points, 2,322 bands, 165 eV screening cutoff) and 81 s (12 k-points, 1,147 bands, 100 eV screening cutoff) on 16 vCPUs.", "G₀W₀@r²SCAN quasiparticle energies with their ground state (12 atoms, 2 k-points, 4,496 bands, 260 eV screening cutoff): 2.4 min on 60 vCPUs (AMD EPYC).", "r²SCAN+rVV10 single point with band energies, 2 runs (12 atoms, 60 k-points): 7 s (bands at 3 k-points) and 8 s (bands at 6 k-points) on 16 vCPUs (AMD EPYC).", "r²SCAN single point (12 atoms, 24 k-points): 13 s on 4 vCPUs (AMD EPYC).", "r²SCAN single point (12 atoms, 90 k-points): 9 s on 16 vCPUs (AMD EPYC).", "r²SCAN single point with band energies, 4 runs (12 atoms, 60 k-points): from 9 s (bands at 15 k-points) to 19 s (bands at 190 k-points) on 16 vCPUs (AMD EPYC), summing to 49 s.", "r²SCAN+SOC single point with band energies (12 atoms, 48 k-points, with a search for the band edges over many further k-points): 31 s on 16 vCPUs (AMD EPYC).", "Together these used 3.5 vCPU-hours."]}}